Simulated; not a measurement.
{"material": "amorphous SiO₂/largely crystalline HfO₂ with an oxide layer of 50% Gd and 50% La", "family": "dipole layers between amorphous silica and largely crystalline hafnia", "design": {"dopant": "La", "codopant": "Gd", "share": 50}, "added_cations_1e14_per_cm2": {"Gd": 3.63, "La": 3.63}, "method": "Learned potentials made this structure. NEP89 quenched the two films, and PET-MAD relaxed them, and then, with every mass set to 25 u, melted the middle of the stack at 5000 K, held it at 3200 K for 4.5 ps, cooled it to 1400 K in 9 ps and then to 100 K, and relaxed it. r²SCAN in VASP at 420 eV (PAW, Γ point, dipole correction) then relaxed it for up to 12 steps, towards 0.12 eV/Å. Atoms tagged 0 stayed where the potentials put them, and those tagged 2 moved as one body. A threshold shift is the vacuum step of a blank, which is the same stack with a layer of HfO₂, less this stack's. The learned potential is poor for open 4f shells, so it melted Y in place of Gd, and only the DFT relaxation tells the two apart. There Gd is trivalent, with its 4f electrons held in the core, so their levels are left out of the gap. Our DFT code has no PAW file of Eu, Gd or Yb with 4f in the core, so VASP calculated these cells. The undoped ones are our DFT code's.", "check_against_measurements": "This method missed its check: for six elements, differences between mean shifts were 0.32 V off, where 0.25 was allowed and predicting no change gives 0.44. That supports a large change's direction, and not its size. The other quantities are unchecked. Measured with Gd alone, in other stacks: about −0.35 V from a cap of unknown dose, though +0.11 V without the gate's silicon overlayer (Caraveo-Frescas et al., Applied Physics Letters, 2012).", "limits": "There is no silicon channel, gate metal or fixed charge, and the layer was put at the interface by hand. The potentials have no explicit long-range electrostatics. PET-MAD's energies favour large dipoles more than r²SCAN's do, so it probably exaggerates differences between layers. The slab's free faces can set its gap. The melt's height is fixed by an assumed volume for each oxide, which the added thickness mostly repeats.", "note": "This is one small glass. Its step scatters from glass to glass by 0.6 to 1.2 V, depending on the layer, so only the mean of many is a prediction. A state's shares are of its weight inside VASP's PAW spheres, and another division would give other shares.", "zero_of_the_shifts": "The blank only adds HfO₂ to HfO₂, which should shift nothing, yet its vacuum step lies 0.26 ± 0.05 V from that of the stack with no layer, for an unknown cause. So the zero of these shifts is unsure by about that much, and those from the blank were mostly more negative than the measured ones.", "threshold_shift_of_all_cells_V": {"mean": -0.617, "standard_error": 0.077, "cells": 128, "mean_from_the_stack_with_no_layer": -0.352}, "r2SCAN": {"vacuum_step_hafnia_less_silica_eV": -0.105, "slab_gap_eV": 4.059, "highest_filled_state_shares": {"O": 0.95, "Si": 0.0, "Hf": 0.05, "Gd": 0.0, "La": 0.0}, "lowest_empty_state_shares": {"O": 0.53, "Si": 0.39, "Hf": 0.02, "Gd": 0.05, "La": 0.01}, "threshold_shift_V": -1.717, "largest_force_left_eV_per_angstrom": 0.191, "dopants": {"Gd": {"effective_coordination_number": 5.27, "oxygen_bond_angstrom": 2.296, "share_of_its_oxygens_on_Si": 0.55, "share_of_its_oxygens_on_Hf": 0.45}, "La": {"effective_coordination_number": 5.94, "oxygen_bond_angstrom": 2.474, "share_of_its_oxygens_on_Si": 0.41, "share_of_its_oxygens_on_Hf": 0.59}}, "Si_O_Si_bridges": 39, "oxygens_on_one_Si": 17, "O_O_bonds": 0}, "structure_from_the_learned_potentials": {"cell_angstrom": [10.5, 10.5, 29.0], "elements": "O O Si O O O O O O Si Si Si Si O O Si O Si O O O Si Si O O Si O O Si O O O O Si O Si Si O O Si O O O O O O O O Si O O O Si O O O O Si Si Si Si O Si Si O O O O O Si O O Hf O O Hf O Hf Hf O O O Hf Hf O O Hf O Hf O Hf O O O Hf O Hf O O O O O Hf O O O O O O O O O O O O O O O O Hf O O Hf Hf O O O Hf O O Hf Hf O O O Hf O O Hf Hf O Hf Hf Hf O O Gd O O O Gd La La O Gd O La O Gd O La O O O", "tags": "11001001010010001110111011101010100111100110100101100101011000010011101021212121212121112222221211111221222211121111211111121122221122221221212211111111111111111111", "positions_angstrom": [[7.974, 7.789, 13.754], [4.26, 8.477, 9.683], [0.344, 5.976, 5.999], [9.718, 9.804, 5.187], [3.023, 1.987, 8.071], [4.152, 6.838, 7.685], [7.251, 0.693, 5.071], [0.239, 3.275, 12.315], [0.529, 8.757, 7.306], [9.572, 9.768, 11.265], [0.458, 9.596, 8.678], [3.5, 6.407, 6.258], [4.58, 4.394, 13.484], [6.832, 5.11, 6.549], [0.654, 3.058, 7.73], [5.507, 4.121, 6.417], [6.848, 10.376, 9.508], [2.877, 8.54, 10.572], [7.961, 5.829, 8.864], [6.113, 8.684, 7.691], [1.844, 1.26, 12.609], [4.52, 2.29, 8.597], [8.365, 5.87, 10.456], [4.323, 5.068, 5.802], [3.248, 9.768, 11.585], [5.073, 10.008, 16.506], [5.299, 5.644, 14.253], [5.189, 3.599, 7.925], [1.45, 1.97, 8.588], [5.562, 2.706, 5.545], [7.566, 7.11, 11.202], [8.28, 10.356, 7.275], [7.738, 4.03, 13.516], [6.818, 10.139, 7.958], [4.544, 0.043, 5.155], [2.925, 0.114, 12.925], [5.106, 1.589, 14.452], [9.921, 5.948, 10.832], [9.686, 9.419, 9.682], [5.759, 1.071, 5.708], [3.595, 9.379, 7.306], [2.562, 7.219, 11.425], [5.431, 3.937, 12.172], [9.48, 6.137, 6.928], [4.564, 3.118, 14.515], [8.721, 3.647, 7.279], [3.735, 7.748, 5.296], [1.711, 9.081, 9.579], [0.486, 8.895, 5.672], [1.436, 2.295, 10.174], [10.407, 8.772, 12.212], [1.92, 6.02, 6.476], [4.563, 8.34, 8.11], [7.341, 2.074, 11.831], [1.916, 9.595, 5.227], [4.871, 1.784, 9.997], [0.292, 7.362, 5.102], [7.234, 8.218, 12.333], [7.032, 3.633, 12.092], [8.717, 0.44, 5.803], [3.476, 9.358, 5.677], [0.119, 4.393, 5.52], [10.071, 3.192, 6.514], [0.757, 1.936, 11.631], [9.642, 1.796, 5.802], [0.574, 0.648, 8.302], [5.732, 8.687, 12.531], [10.4, 1.117, 15.563], [7.685, 4.488, 10.916], [8.234, 5.179, 7.416], [8.028, 9.644, 11.851], [5.866, 0.78, 7.305], [6.654, 5.987, 22.402], [10.144, 0.629, 20.315], [4.906, 7.1, 22.111], [6.367, 7.04, 18.612], [6.653, 4.614, 23.874], [6.639, 1.855, 18.315], [1.407, 3.323, 23.502], [9.366, 6.591, 15.702], [3.156, 4.614, 23.873], [6.683, 3.017, 16.814], [8.406, 8.574, 23.498], [8.14, 8.395, 16.057], [1.408, 9.829, 21.915], [3.131, 4.938, 13.041], [8.366, 4.576, 19.82], [5.255, 0.248, 18.001], [3.154, 5.987, 22.399], [3.155, 9.864, 23.874], [10.156, 0.74, 22.398], [10.155, 4.617, 23.875], [3.156, 2.173, 23.929], [6.656, 7.423, 23.927], [3.096, 7.163, 17.68], [1.407, 4.578, 21.918], [10.132, 7.141, 18.708], [10.202, 8.643, 19.992], [8.346, 6.04, 18.413], [4.784, 5.768, 18.091], [6.755, 7.094, 16.631], [8.404, 4.578, 21.919], [8.406, 3.323, 23.501], [9.392, 3.608, 15.826], [10.156, 2.175, 23.926], [3.155, 7.423, 23.924], [4.906, 1.852, 22.111], [10.156, 7.426, 23.926], [8.396, 0.944, 18.161], [1.212, 3.453, 17.166], [2.643, 6.576, 15.843], [8.404, 9.828, 21.914], [6.584, 9.665, 16.042], [4.516, 8.117, 18.959], [8.894, 8.69, 17.863], [3.162, 0.125, 20.186], [8.405, 7.103, 22.11], [0.974, 0.721, 18.011], [10.094, 5.8, 20.26], [10.02, 7.639, 13.817], [3.164, 5.705, 20.26], [6.669, 0.609, 20.234], [10.15, 2.25, 17.229], [6.655, 0.738, 22.401], [6.661, 1.36, 14.299], [3.639, 3.108, 19.324], [10.155, 9.866, 23.867], [1.407, 8.573, 23.498], [4.905, 9.825, 21.917], [1.407, 1.855, 22.111], [8.526, 9.971, 19.66], [1.27, 10.058, 19.641], [4.906, 4.576, 21.916], [6.656, 2.173, 23.927], [6.656, 9.864, 23.873], [4.906, 8.571, 23.5], [1.208, 6.069, 17.988], [8.405, 1.854, 22.11], [3.155, 0.738, 22.402], [4.772, 4.556, 19.791], [1.405, 7.103, 22.109], [5.027, 9.809, 19.845], [10.155, 5.989, 22.402], [4.906, 3.322, 23.5], [4.418, 0.747, 15.667], [4.371, 0.89, 13.115], [1.25, 5.306, 11.822], [0.778, 6.143, 13.743], [10.095, 8.993, 15.222], [6.662, 3.391, 19.599], [6.008, 0.41, 11.375], [8.865, 2.0, 13.946], [3.706, 7.333, 13.881], [9.617, 3.329, 18.985], [1.319, 10.071, 16.101], [2.476, 9.655, 14.132], [1.53, 4.016, 19.502], [1.624, 8.613, 18.125], [0.713, 5.181, 15.897], [10.039, 0.829, 11.517], [7.296, 4.904, 15.67], [6.884, 8.675, 19.667], [3.996, 8.788, 16.459], [6.572, 5.849, 20.268]]}, "structure_after_r2SCAN": {"cell_angstrom": [10.5, 10.5, 29.0], "elements": "O O Si O O O O O O Si Si Si Si O O Si O Si O O O Si Si O O Si O O Si O O O O Si O Si Si O O Si O O O O O O O O Si O O O Si O O O O Si Si Si Si O Si Si O O O O O Si O O Hf O O Hf O Hf Hf O O O Hf Hf O O Hf O Hf O Hf O O O Hf O Hf O O O O O Hf O O O O O O O O O O O O O O O O Hf O O Hf Hf O O O Hf O O Hf Hf O O O Hf O O Hf Hf O Hf Hf Hf O O Gd O O O Gd La La O Gd O La O Gd O La O O O", "tags": "11001001010010001110111011101010100111100110100101100101011000010011101021212121212121112222221211111221222211121111211111121122221122221221212211111111111111111111", "positions_angstrom": [[7.985, 7.831, 13.698], [4.266, 8.463, 9.675], [0.344, 5.976, 5.999], [9.718, 9.804, 5.187], [3.025, 1.983, 8.068], [4.152, 6.838, 7.685], [7.251, 0.693, 5.071], [0.19, 3.277, 12.28], [0.529, 8.757, 7.306], [9.562, 9.764, 11.229], [0.458, 9.596, 8.678], [3.5, 6.407, 6.258], [4.642, 4.38, 13.388], [6.832, 5.11, 6.549], [0.654, 3.058, 7.73], [5.507, 4.121, 6.417], [6.824, 10.397, 9.504], [2.882, 8.56, 10.546], [7.954, 5.88, 8.828], [6.113, 8.684, 7.691], [1.766, 1.256, 12.62], [4.524, 2.288, 8.601], [8.367, 5.955, 10.413], [4.323, 5.068, 5.802], [3.203, 9.835, 11.492], [5.066, 10.044, 16.413], [5.366, 5.654, 14.111], [5.189, 3.599, 7.925], [1.454, 1.968, 8.586], [5.562, 2.706, 5.545], [7.57, 7.192, 11.142], [8.28, 10.356, 7.275], [7.774, 4.038, 13.46], [6.818, 10.139, 7.958], [4.544, 0.043, 5.155], [2.885, 0.129, 12.853], [5.101, 1.598, 14.334], [9.928, 6.016, 10.775], [9.672, 9.39, 9.649], [5.759, 1.071, 5.708], [3.595, 9.379, 7.306], [2.585, 7.241, 11.405], [5.491, 3.833, 12.106], [9.48, 6.137, 6.928], [4.637, 3.147, 14.471], [8.721, 3.647, 7.279], [3.735, 7.748, 5.296], [1.713, 9.055, 9.542], [0.486, 8.895, 5.672], [1.447, 2.319, 10.166], [10.392, 8.771, 12.181], [1.92, 6.02, 6.476], [4.563, 8.34, 8.11], [7.546, 2.137, 11.679], [1.916, 9.595, 5.227], [4.865, 1.824, 10.015], [0.292, 7.362, 5.102], [7.218, 8.263, 12.298], [7.112, 3.646, 12.015], [8.717, 0.44, 5.803], [3.476, 9.358, 5.677], [0.119, 4.393, 5.52], [10.071, 3.192, 6.514], [0.728, 1.942, 11.601], [9.642, 1.796, 5.802], [0.574, 0.648, 8.302], [5.71, 8.703, 12.53], [10.414, 1.094, 15.492], [7.675, 4.594, 10.876], [8.234, 5.179, 7.416], [8.026, 9.679, 11.826], [5.866, 0.78, 7.305], [6.659, 6.098, 22.241], [10.154, 0.7, 20.174], [4.91, 7.212, 21.95], [6.386, 7.124, 18.49], [6.658, 4.725, 23.713], [6.673, 1.894, 18.171], [1.412, 3.435, 23.341], [9.355, 6.572, 15.551], [3.161, 4.726, 23.712], [6.78, 2.888, 16.566], [8.41, 8.685, 23.337], [8.126, 8.421, 15.937], [1.413, 9.94, 21.755], [3.19, 4.9, 12.937], [8.383, 4.669, 19.671], [5.283, 0.312, 17.882], [3.159, 6.098, 22.239], [3.16, 9.975, 23.713], [10.16, 0.852, 22.237], [10.16, 4.728, 23.714], [3.16, 2.285, 23.768], [6.66, 7.534, 23.766], [3.112, 7.16, 17.661], [1.412, 4.689, 21.758], [10.156, 7.222, 18.59], [10.18, 8.712, 19.884], [8.366, 6.109, 18.27], [4.841, 5.824, 17.957], [6.767, 7.131, 16.512], [8.408, 4.69, 21.758], [8.41, 3.434, 23.341], [9.439, 3.587, 15.731], [10.16, 2.286, 23.765], [3.159, 7.534, 23.764], [4.91, 1.963, 21.951], [10.16, 7.537, 23.765], [8.426, 0.985, 18.042], [1.244, 3.42, 17.086], [2.703, 6.602, 15.811], [8.408, 9.939, 21.753], [6.572, 9.681, 15.933], [4.543, 8.177, 18.854], [8.887, 8.725, 17.737], [3.172, 0.181, 20.04], [8.41, 7.214, 21.95], [0.992, 0.728, 17.913], [10.095, 5.887, 20.125], [10.034, 7.615, 13.771], [3.182, 5.832, 20.052], [6.668, 0.707, 20.09], [10.175, 2.238, 17.142], [6.66, 0.849, 22.241], [6.611, 1.264, 13.972], [3.648, 3.189, 19.25], [10.159, 9.978, 23.707], [1.411, 8.685, 23.337], [4.91, 9.936, 21.756], [1.412, 1.966, 21.95], [8.541, 10.027, 19.533], [1.274, 10.099, 19.541], [4.911, 4.687, 21.756], [6.661, 2.284, 23.767], [6.661, 9.976, 23.712], [4.911, 8.682, 23.34], [1.195, 6.084, 17.878], [8.41, 1.965, 21.95], [3.16, 0.849, 22.242], [4.795, 4.632, 19.647], [1.41, 7.214, 21.949], [5.037, 9.883, 19.71], [10.159, 6.1, 22.242], [4.911, 3.434, 23.339], [4.431, 0.779, 15.564], [4.278, 0.965, 13.03], [1.277, 5.295, 11.741], [0.859, 6.182, 13.66], [10.122, 8.965, 15.162], [6.672, 3.527, 19.334], [6.06, 0.529, 11.437], [8.892, 2.008, 13.908], [3.706, 7.316, 13.802], [9.604, 3.403, 18.842], [1.38, 10.029, 16.021], [2.502, 9.609, 14.031], [1.527, 4.07, 19.388], [1.603, 8.6, 18.09], [0.748, 5.162, 15.814], [10.048, 0.818, 11.426], [7.321, 4.92, 15.597], [6.889, 8.767, 19.532], [3.954, 8.86, 16.421], [6.59, 5.941, 20.133]]}, "run_times": ["melt and quench of 2 cells with the learned potential PET-MAD, 64 runs (164 atoms): 2,233 to 5,214 s each on 4 vCPUs (AMD EPYC, Intel Xeon).", "r²SCAN relaxation in VASP, 128 runs (164 atoms): 1,324 to 6,794 s each on 16 vCPUs (AMD EPYC, Intel Xeon).", "HSE06 single point in VASP, 4 runs (164 atoms): 1,535 to 2,508 s each on 16 vCPUs (AMD EPYC)."]}